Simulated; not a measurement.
{"formula": "CaTe2O5", "space_group": "P2_1/c", "property": "point defect", "of": {"defect": "Yb on Ca's site"}, "method": {"name": "r²SCAN supercell at one k-point, searched from several starting structures in PBEsol, corrected for its size, and set against HSE06's band edges", "program": "VASP 6.6.1, with our DFT code for the band edges and the permittivity, and pydefect 0.10.1 for the correction", "known_error": "Levels of a 4f shell weren't checked against measurement, but in r²SCAN Eu's lay 1.1 and 2.9 eV nearer the valence band, in two crystals, than an empirical model of spectra puts them; formation energies were 0.5 eV off for Schottky and Frenkel pairs, nearly all in halides, and a like calculation of neutral oxygen vacancies was 0.8 eV off."}, "notes": ["Charges from +2 to −2 were calculated, in a supercell of 64 atoms whose images lie 11.1 Å apart. There, at one mean-value k-point, away from Γ, VASP relaxed 17 defect structures with PBEsol, and then, with r²SCAN, the best at each charge that the defect held. A relaxation stops, often at its first step in the second functional, once it is predicted to gain under 4 meV more in the first or 8 meV in the second, and that gain is counted. One that runs out of steps may have up to 50 meV left. The size correction (after Kumagai and Oba) uses a static permittivity of 8.5 to 19.4 by axis.", "An electron that might trap itself beside it wasn't sought. Only the nearest neighbours are listed, so longer bonds may be left out.", "The remaining notes are on the crystal's structure and ground state.", "The gap in r²SCAN is typically 20 to 30% too narrow, by our tests."], "caution": "Some of these results are doubtful; see the notes after them.", "values": {"stable_charges": null, "transition_levels": null, "formation_energy_with_fermi_level_at_valence_band_top_eV": null, "formation_energy_with_fermi_level_in_mid_gap_eV": null}, "structure": {"cell": {"a": 9.469, "b": 5.735, "c": 11.093, "beta": 114.76}, "sites": [["Ca", "4e", 0.0221, 0.2012, 0.1396], ["Te", "4e", 0.2612, 0.6809, 0.2215], ["Te", "4e", 0.3492, 0.143, 0.4901], ["O", "4e", 0.1171, 0.6428, 0.5866], ["O", "4e", 0.1391, 0.511, 0.2855], ["O", "4e", 0.2043, 0.522, 0.8453], ["O", "4e", 0.2253, 0.0883, 0.5977], ["O", "4e", 0.4779, 0.6066, 0.0909]], "relaxed_in": "r²SCAN", "starting_structure": "a measured one from the Crystallography Open Database"}, "ground_state": {"method": "r²SCAN", "program": "our DFT code", "energy_above_hull_meV_per_atom": 0, "magnetic_order": "none"}, "notes_on_the_results": {"notes": ["The band edges are HSE06's, by our DFT code, 4.7 eV apart. Aligned by the mean electrostatic potential, HSE06's valence-band top lies 0.56 eV below r²SCAN's, and its conduction-band bottom 0.28 eV above r²SCAN's, whose gap is 3.87 eV with the supercell's settings. These values leave out spin–orbit coupling, which hardly changes the ground state's gap. Unless it is said below, a deep level stays put while those edges move, so its depth changes by that edge's shift.", "The defect's levels aren't settled, since at a charge of +2, −1 and −2 a run didn't finish or didn't settle.", "The study goes on without counting those runs of the defect, so none of the numbers below is settled. That leaves no calculated state at a charge of +2 and −1, though one there may be stable. It may lie far lower, so any formation energy below may be far too high, and any charge beyond those that were calculated is a guess. As the Fermi level rises through the gap, the defect's charge goes from +1 to 0, then −2. (+1/0) lies 3.23 eV above the valence-band top and 1.49 eV below the conduction-band bottom. (0/−2) isn't settled: at a charge of −1, a state that holds its hole may be missing. Whatever that state's energy, the charges 0 and −2 cross 3.97 eV above the valence-band top and 0.74 eV below the conduction-band bottom. The charge of 0 may not be stable at all, since the state at a charge of −1 may lie lower.", "At a charge of 0, it has 7 O at 2.27 to 2.66 Å, where Ca had 7 O at 2.30 to 2.73 Å. At a charge of +1, with one unpaired electron and 91% of the atoms' spin on one Yb, it has 7 O at 2.21 to 2.60 Å, where Ca had 7 O at 2.30 to 2.73 Å. At a charge of −2, it has 7 O at 2.29 to 2.80 Å, where Ca had 7 O at 2.30 to 2.73 Å.", "Formation energy, not settled: −0.07 eV with the Fermi level in mid-gap (−2.43 eV at the valence-band top and −0.69 eV at the conduction-band bottom), under the conditions of growth that favour the defect most, with chemical potentials, counted from the elements at 0 K, of −6.48 eV for Yb and −5.68 eV for Ca, in equilibrium with elemental Te, solid Ca₄Te₅O₁₄ from the Materials Project and solid Yb₂Te₄O₁₁ from the Materials Project. Where the energy is below zero, the defect would form until it had moved the Fermi level.", "At a charge of 0 the defect can capture a hole from the valence-band top, which frees 3.23 eV. Its luminescence isn't settled, since its levels aren't, so these numbers are only for information. The atoms then move, by 2.1 amu^½ Å in mass-weighted distance, and give 0.59 eV to phonons, so the emission peaks at 2.63 eV. Of that relaxation, 0.33 eV is the correction for the cell's size, mostly for the ions' polarisation beyond it. The motion and its forces are only those within the cell. By the forces that set off that motion, the phonons' mean energy is 56 meV, and so the Huang–Rhys factor is 11. That makes the band 0.43 eV wide at half its height in the cold, and 0.48 eV at 300 K. The two states' parabolas cross 2.9 eV up, which is the classical barrier to capture without light. Any error in HSE06's gap passes into these energies.", "At a charge of +2, 0, −1 and −2 at least one starting structure didn't settle, or rearranged the whole cell, and is left out. Where Yb has a partly filled d or f shell, its levels are less sure, since r²SCAN misplaces such a shell. Spin–orbit coupling is left out, though it is strong in the f shell of Yb.", "These further numbers aren't settled. With a calculated band mass of 2.9 free-electron masses, a hydrogen-like model would bind the hole at a charge of −1 by roughly 1.2 eV, though it doesn't hold for so tight an orbit."]}, "run_times": {"this_property": ["Our DFT code, r²SCAN single point (32 atoms, 16 k-points): 23 s on 4 vCPUs (Intel Xeon 6975P-C).", "Our DFT code, HSE06 single point with band energies (32 atoms, 12 k-points, bands at 1 k-point): 3.1 min on 16 vCPUs (AMD EPYC).", "Our DFT code, r²SCAN single point with band energies (32 atoms, 45 k-points, bands at 4 k-points): 37 s on 16 vCPUs (Intel Xeon).", "Our DFT code, r²SCAN DFPT Γ-point phonons, permittivity and Born charges with their ground state (32 atoms, 16 k-points, further k-points of its own for the field's response): 2.4 min on 16 vCPUs (Intel Xeon).", "pydefect, finite-size charge corrections, 10 runs: 2 to 3 s each on 4 vCPUs (AMD EPYC), summing to 24 s.", "Its runs, timed or not, include those on the perfect crystal, and any on an element, but not those behind its hull of competing phases."]}}